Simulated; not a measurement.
{"formula": "Ca2(AsO4)Cl", "space_group": "Pbcm", "property": "refractive index and optical absorption", "method": {"name": "r²SCAN by independent particles, moved to HSE06's gap, without excitons, local fields, phonons or spin–orbit coupling", "program": "dft", "known_error": "In our tests on 54 crystals with direct gaps over 1.2 eV, it missed the refractive index measured below the gap by 3% on average, while Abbe numbers were about a quarter too high, and absorption near the edge was often only half the measured."}, "notes": ["The remaining notes are on the crystal's structure and ground state.", "The gap in r²SCAN is typically 20 to 30% too narrow, by our tests."], "values": {"refractive_index_at_long_wavelengths": 1.74, "electronic_permittivity": 3.03, "refractive_index_at_589_nm": 1.76, "refractive_index_at_589_nm_by_polarisation": {"along a": 1.77, "along b": 1.74, "along c": 1.77}, "birefringence_at_long_wavelengths": 0.026, "birefringence_at_589_nm": 0.028, "abbe_number": 52, "onset_of_direct_absorption_at_1_per_μm_eV": 6.27, "onset_above_band_gap_eV": 0.5, "onset_of_direct_absorption_at_10_per_μm_eV": 6.99, "direct_absorption_at_589_nm_per_μm": 0, "efficiency_of_an_ideal_solar_cell_0.5_μm_thick_by_direct_absorption_percent": 0.0}, "structure": {"cell": {"a": 6.304, "b": 7.102, "c": 11.028}, "sites": [["Ca", "4c", 0.1238, 0.25, 0], ["Ca", "4d", 0.3606, 0.5241, 0.25], ["As", "4c", 0.6275, 0.25, 0], ["O", "8e", 0.2101, 0.5667, 0.0281], ["O", "8e", 0.4676, 0.2361, 0.6231], ["Cl", "4d", 0.009, 0.8036, 0.25]], "relaxed_in": "r²SCAN", "starting_structure": "a measured one from the Crystallography Open Database"}, "ground_state": {"method": "r²SCAN", "program": "dft", "energy_above_hull_meV_per_atom": 0, "magnetic_order": "none"}, "notes_on_the_results": {"notes": ["Every transition is moved up by 0.90 eV, which makes the least direct gap 5.79 eV, as in HSE06. That is also its band gap, to within 0.02 eV.", "The transition across r²SCAN's least direct gap, at Γ, is weak: its Kane energy 2|p|²/m is 0.62 eV, as a mean over polarisations (0.00 along a, 1.8 along b and 0.00 along c). That is summed over the 2 transitions within about 0.03 eV of the lowest. The first transition at that point whose mean Kane energy is 1 eV or more lies 0.49 eV higher.", "Direct absorption that is under 1 per μm, but can still matter in a thick piece, begins at the least direct gap of 5.79 eV.", "Some polarisation reaches 1 per μm at 5.84 eV, and at 6.35 eV all of them do, a spread of 0.51 eV. By axis, it is first reached at 6.35 eV along a, 5.84 eV along b and 6.28 eV along c.", "Up to 13 eV, the mean ε₂, smoothed by 0.1 eV, has peaks of 2.5 at 7.9 eV and 5.4 at 9.2 eV.", "The onsets share the error of HSE06's gap. In our tests on crystals other than halides to which it gave 4 to 6 eV, HSE06 missed 14 measured band gaps by 0.4 eV on average, nearly always too narrow, and 28 edges of absorption by as much, either way."]}, "run_times": {"this_property": ["HSE06 single point with band energies (32 atoms, 18 k-points, bands at 2 k-points): 52 s on 16 vCPUs (AMD EPYC).", "r²SCAN single point with independent-particle optics, 2 runs (32 atoms, 36 k-points): 46 s (1 k-point for the optics, 103 empty bands) and 12 min (142 empty bands, k·p interpolation between the k-points) on 4 vCPUs (AMD EPYC).", "Together these used 67 vCPU-minutes."]}}